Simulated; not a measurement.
{"formula": "LaFe3Al2", "space_group": "P6/mmm", "property": "optical response and colour of a metal", "method": {"name": "r²SCAN", "program": "dft", "known_error": "In our tests on 21 metals, its reflectance near 633 nm missed the measured one by 4 percentage points in the median, but by 19 to 28 in copper, TiN and AuAl₂, and in an earlier test by 38 in VN."}, "notes": ["The spectrum is that of independent particles, without local fields or spin–orbit coupling. The free electrons' damping isn't calculated, but taken as 0.1 eV. The transitions between bands are smeared by 0.1 eV, and their lifetimes, which would smooth peaks and dips, are left out.", "A reflectance is a flat surface's at normal incidence, and the colour is that of its mirror reflection in daylight. They and ε are means over polarisations. The film is free-standing and has that mean ε, and the sunlight is AM1.5G. The sphere is far smaller than the wavelength, and a value for a range is a mean over photon energy.", "These are the figures of the magnetic order that is given, and can change much with that order. The plasma energy and colour can be far off if the moments are false. r²SCAN misplaces the f levels of La, so the transitions from or to them are unreliable.", "The lowest plasmon is taken as the first energy at which ε₁ rises through zero with an ε₂ under 2, or under 5 if that zero is sharp. The strongest peak of energy loss can lie far higher. Over 8 eV ε₁ often grazes zero, so the plasmon can be many eV wide, and another zero could have counted. Its energy hasn't been tested against measurement.", "The remaining notes are on the crystal's structure and ground state.", "r²SCAN puts the magnetic metals Cr, Fe and Co too low in energy beside many of their compounds, so one that has been made can seem unstable, most of all where that element is among its competing phases.", "r²SCAN can give a metal moments that are too large, or that the real one lacks, and can choose the wrong order."], "structure": {"cell": {"a": 5.287, "c": 4.162}, "sites": [["La", "1a", 0, 0, 0], ["Fe", "3g", 0.5, 0, 0.5], ["Al", "2c", "1/3", "2/3", 0]], "relaxed_in": "r²SCAN", "starting_structure": "a calculated one from the Alexandria database"}, "values": {"unscreened_plasma_energy_of_free_electrons_eV": 2.58, "least_unscreened_plasma_energy_over_polarisations_eV": 2.47, "polarisation_of_plasmon_and_onset": "none, as they are those of the mean ε", "lowest_plasmon_eV": 14.76, "interband_onset_eV": null, "reflectance_percent": {"450 nm": 52, "550 nm": 60, "633 nm": 56, "650 nm": 56}, "permittivity_at_633_nm": {"ε1": 2.0, "ε2": 24}, "interband_ε2": {"0.5 eV": 52, "0.75 eV": 37, "1 eV": 31, "1.25 eV": 28, "1.5 eV": 28, "2 eV": 24, "3 eV": 12, "5 eV": 6.4}, "colour_CIELAB": {"L*": 81, "a*": -6, "b*": 5, "C*": 8}, "sunlight_absorbed_by_an_opaque_piece_percent": 43, "daylight_through_a_10_nm_film_percent": 19, "width_of_hyperbolic_range_eV": 0.0, "absorption_of_a_small_sphere_in_water_um2_per_um3": {"400 to 700 nm": 16, "700 to 1350 nm": 4.5}, "mean_interband_ε2_from_800_to_2500_nm": 34}, "ground_state": {"method": "r²SCAN", "program": "dft", "energy_above_hull_meV_per_atom": 142, "magnetic_order": "antiferromagnetic"}, "notes_on_the_results": {"notes": ["The free electrons' plasma energy is 2.58 eV (2.6 across c and 2.5 along c). The mean ε₁ first rises through zero at 0.68 eV, but with an ε₂ of 42 that is too damped to count as a plasmon. The lowest zero that is sharp, or has little loss, is the plasmon at 14.76 eV.", "The mean ε₂ of the transitions between bands is already over 1 at 0.3 eV, the lowest energy that is looked at, so no onset is given. A clear window, in which it stays under 1 just above the plasmon, is looked for only where the plasmon lies under 5 eV.", "At 633 nm, by axis, ε is −0.30 + 22i across c and 6.7 + 27i along c.", "The absorption of a small sphere of it in water has no strong, clear peak between 0.5 and 5 eV, but rises to 78 μm² per μm³ by 5 eV. The sphere's plasmon needs ε₁ near −3.5 and a small ε₂.", "From 3.22 eV to 3.75 eV, ε₁ is negative for one polarisation and positive for another, and that is the widest of several such stretches. But to count as hyperbolic it has to be larger in size than ε₂ in both, and no such range is 0.05 eV wide. Within that stretch it comes nearest at 3.52 eV, where ε is 1.9 + 11i across c and −3.8 + 9.3i along c."]}, "run_times": {"this_property": ["r²SCAN single point with independent-particle optics (12 atoms, 600 k-points, 180 bands, k·p interpolation between the k-points, spin-polarised): 2.4 min on 16 vCPUs (Intel Xeon)."]}}